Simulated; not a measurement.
{"series": "Core levels after a step on α-cristobalite SiO₂(101) with 4.9 single silanols per nm², at a grafted M–OH: HfCl₄ binds at O–H and loses Cl as HCl", "what_changes": "the hydroxide or amide that is grafted beneath", "about": "These values are gathered from the members' own records, and the series may have further members that aren't given here. A pair of members is compared in the methods that have both. The methods disagree on it if two put it in opposite orders, each by more than any stated margin, and it's otherwise too close to tell if one is within that margin. Signs are counted likewise. A percentage is null where the mean size is within the margin. Agreement between methods doesn't show that they're right.", "quantities": [{"quantity": "Hf 4f7/2 binding energy from the clean face's vacuum level, in eV", "methods_and_checks": ["Plane-wave PAW DFT in VASP 6.6.1, as the difference of total energies with and without a core hole, corrected on a surface for the hole's periodic images. Each functional takes the same structure, which r²SCAN+rVV10 in our DFT code relaxed, mostly from a learned potential's proposal. Each element's binding energies are tied to one measured line, so the functionals' agreement on their size shows little, and it's their changes between members that test them. The runs have a frozen core, and on our test molecules r²SCAN's 2p shifts of Al, Si, P and S were on average 6 to 7% larger than all-electron PySCF's, by up to 0.6 eV, and some metals' were off by as large a share or more. A small shift whose initial- and final-state parts nearly cancel can be off by a larger one. A member with unlike atoms of an element gives the sort that its note names. Unless the quantity names an element, that atom can be of another element from one member to the next, as the one that binds comes first. Outside metals each face has its own zero, its vacuum level, so a change of binding energy between faces includes that of their potentials, and spectra wouldn't show it as it stands. Members can differ in their site and coverage, and their own records have the known errors."], "members": [{"member": "Al(OH)₂", "note": "4f7/2 of Hf in AlCl3H2HfO2, bonded to 2 O and 3 Cl; its sort is unchecked against measurements", "r²SCAN": 23.74, "HSE06": 23.77, "PBEsol": 23.31}, {"member": "B(OH)₂", "note": "4f7/2 of Hf in BCl3HHfO2, bonded to 2 O and 3 Cl, and to O of the surface; its sort is unchecked against measurements", "r²SCAN": 22.97, "HSE06": 22.99, "PBEsol": 22.55}, {"member": "Ga(OH)₂", "note": "4f7/2 of Hf in Cl3GaH2HfO2, bonded to 2 O and 3 Cl; its sort is unchecked against measurements", "r²SCAN": 23.61, "HSE06": 23.64, "PBEsol": 23.19}, {"member": "Ge(OH)₃", "note": "4f7/2 of Hf in Cl3GeH2HfO3, bonded to O and 3 Cl, and to O of the surface; its sort is unchecked against measurements", "r²SCAN": 23.11, "HSE06": 23.12, "PBEsol": 22.7}, {"member": "Hf(OH)₃", "note": "4f7/2 of Hf in Cl3H3Hf2O3, bonded to 3 O, and to 2 O of the surface; its sort is unchecked against measurements", "r²SCAN": 23.07, "HSE06": 23.1, "PBEsol": 22.68}, {"member": "In(OH)₂", "note": "4f7/2 of Hf in Cl3H2HfInO2, bonded to O and 3 Cl, and to 2 O of the surface; its sort is unchecked against measurements", "r²SCAN": 23.49, "HSE06": 23.54, "PBEsol": 23.02}, {"member": "La(OH)₂", "note": "4f7/2 of Hf in Cl3H3HfLaO2, bonded to O and 3 Cl, and to O of the surface; its own record has a doubt; its sort is unchecked against measurements", "r²SCAN": 23.26, "HSE06": 23.3, "PBEsol": 22.82}, {"member": "Mg(OH)", "note": "4f7/2 of Hf in Cl3HHfMgO, bonded to O and 3 Cl, and to O of the surface; its own record has a doubt; its sort is unchecked against measurements", "r²SCAN": 23.36, "HSE06": 23.37, "PBEsol": 22.94}, {"member": "Si(OH)₃", "note": "4f7/2 of Hf in Cl3H2HfO3Si, bonded to O and 3 Cl, and to O of the surface; its sort is unchecked against measurements", "r²SCAN": 23.05, "HSE06": 23.06, "PBEsol": 22.63}, {"member": "Sn(OH)₃", "note": "4f7/2 of Hf in Cl3H3HfO3Sn, bonded to 2 O and 3 Cl; its sort is unchecked against measurements", "r²SCAN": 23.66, "HSE06": 23.67, "PBEsol": 23.21}, {"member": "Ta(OH)₄", "note": "4f7/2 of Hf in Cl3H4HfO4Ta, bonded to 2 O and 3 Cl, and to O of the surface; its sort is unchecked against measurements", "r²SCAN": 23.2, "HSE06": 23.22, "PBEsol": 22.73}, {"member": "Y(OH)₂", "note": "4f7/2 of Hf in Cl3H3HfO2Y, bonded to O and 3 Cl, and to O of the surface; its own record has a doubt; its sort is unchecked against measurements", "r²SCAN": 23.37, "HSE06": 23.4, "PBEsol": 22.93}, {"member": "Zn(OH)", "note": "4f7/2 of Hf in Cl3HHfOZn, bonded to O and 3 Cl, and to O of the surface; its sort is unchecked against measurements", "r²SCAN": 23.27, "HSE06": 23.29, "PBEsol": 22.85}, {"member": "Zr(OH)₃", "note": "4f7/2 of Hf in Cl3H3HfO3Zr, bonded to 2 O and 3 Cl; its sort is unchecked against measurements", "r²SCAN": 23.51, "HSE06": 23.54, "PBEsol": 23.05}], "agreement": {"margin": 0.1, "all methods": {"on_each_member's_sign": {"agree": 14, "disagree": 0}, "on_each_pair's_order": {"agree": 68, "disagree": 0, "too_close_to_tell": 23}}, "HSE06 against r²SCAN": {"on_each_member's_sign": {"agree": 14, "disagree": 0}, "on_each_pair's_order": {"agree": 72, "disagree": 0, "too_close_to_tell": 19}, "mean_difference": 0.0243, "mean_absolute_difference_as_percent_of_the_mean_size": 0.1, "mean_absolute_difference_in_changes_between_members_as_percent_of_their_mean_size": 4.8}, "PBEsol against r²SCAN": {"on_each_member's_sign": {"agree": 14, "disagree": 0}, "on_each_pair's_order": {"agree": 70, "disagree": 0, "too_close_to_tell": 21}, "mean_difference": -0.433, "mean_absolute_difference_as_percent_of_the_mean_size": 1.9, "mean_absolute_difference_in_changes_between_members_as_percent_of_their_mean_size": 9.3}}}, {"quantity": "Cl 2p3/2 binding energy from the clean face's vacuum level, in eV", "methods_and_checks": ["Plane-wave PAW DFT in VASP 6.6.1, as the difference of total energies with and without a core hole, corrected on a surface for the hole's periodic images. Each functional takes the same structure, which r²SCAN+rVV10 in our DFT code relaxed, mostly from a learned potential's proposal. Each element's binding energies are tied to one measured line, so the functionals' agreement on their size shows little, and it's their changes between members that test them. The runs have a frozen core, and on our test molecules r²SCAN's 2p shifts of Al, Si, P and S were on average 6 to 7% larger than all-electron PySCF's, by up to 0.6 eV, and some metals' were off by as large a share or more. A small shift whose initial- and final-state parts nearly cancel can be off by a larger one. A member with unlike atoms of an element gives the sort that its note names. Unless the quantity names an element, that atom can be of another element from one member to the next, as the one that binds comes first. Outside metals each face has its own zero, its vacuum level, so a change of binding energy between faces includes that of their potentials, and spectra wouldn't show it as it stands. Members can differ in their site and coverage, and their own records have the known errors."], "members": [{"member": "Al(OH)₂", "note": "2p3/2 of Cl in AlCl3H2HfO2, bonded to Hf; the mean of 1 at 205.09 and 2 at 205.36 in r²SCAN; its sort is unchecked against measurements", "r²SCAN": 205.27, "HSE06": 205.3, "PBEsol": 205.27}, {"member": "B(OH)₂", "note": "2p3/2 of Cl in BCl3HHfO2, bonded to Hf; its sort is unchecked against measurements", "r²SCAN": 204.44, "HSE06": 204.46, "PBEsol": 204.46}, {"member": "Ga(OH)₂", "note": "2p3/2 of Cl in Cl3GaH2HfO2, bonded to Hf; its sort is unchecked against measurements", "r²SCAN": 205.22, "HSE06": 205.24, "PBEsol": 205.22}, {"member": "Ge(OH)₃", "note": "2p3/2 of Cl in Cl3GeH2HfO3, bonded to Hf; its sort is unchecked against measurements", "r²SCAN": 204.56, "HSE06": 204.57, "PBEsol": 204.57}, {"member": "Hf(OH)₃", "note": "2p3/2 of Cl in Cl3H3Hf2O3, bonded to Hf; its sort is unchecked against measurements", "r²SCAN": 205.13, "HSE06": 205.16, "PBEsol": 205.12}, {"member": "In(OH)₂", "note": "2p3/2 of Cl in Cl3H2HfInO2, bonded to Hf; its sort is unchecked against measurements", "r²SCAN": 204.35, "HSE06": 204.36, "PBEsol": 204.35}, {"member": "La(OH)₂", "note": "2p3/2 of Cl in Cl3H3HfLaO2, bonded to Hf; the mean of 2 at 204.65 and 1 at 205.15 in r²SCAN; its own record has a doubt; its sort is unchecked against measurements", "r²SCAN": 204.82, "HSE06": 204.86, "PBEsol": 204.8}, {"member": "Mg(OH)", "note": "2p3/2 of Cl in Cl3HHfMgO, bonded to Hf; the mean of 1 at 204.65 and 2 at 205.05 in r²SCAN; its own record has a doubt; its sort is unchecked against measurements", "r²SCAN": 204.92, "HSE06": 204.93, "PBEsol": 204.93}, {"member": "Si(OH)₃", "note": "2p3/2 of Cl in Cl3H2HfO3Si, bonded to Hf; its sort is unchecked against measurements", "r²SCAN": 204.54, "HSE06": 204.57, "PBEsol": 204.55}, {"member": "Sn(OH)₃", "note": "2p3/2 of Cl in Cl3H3HfO3Sn, bonded to Hf; its sort is unchecked against measurements", "r²SCAN": 205.34, "HSE06": 205.37, "PBEsol": 205.32}, {"member": "Ta(OH)₄", "note": "2p3/2 of Cl in Cl3H4HfO4Ta, bonded to Hf; its sort is unchecked against measurements", "r²SCAN": 204.65, "HSE06": 204.68, "PBEsol": 204.63}, {"member": "Y(OH)₂", "note": "2p3/2 of Cl in Cl3H3HfO2Y, bonded to Hf; the mean of 2 at 204.77 and 1 at 205.21 in r²SCAN; its own record has a doubt; its sort is unchecked against measurements", "r²SCAN": 204.92, "HSE06": 204.96, "PBEsol": 204.91}, {"member": "Zn(OH)", "note": "2p3/2 of Cl in Cl3HHfOZn, bonded to Hf; the mean of 2 at 204.64 and 1 at 205.30 in r²SCAN; its sort is unchecked against measurements", "r²SCAN": 204.86, "HSE06": 204.89, "PBEsol": 204.88}, {"member": "Zr(OH)₃", "note": "2p3/2 of Cl in Cl3H3HfO3Zr, bonded to Hf; its sort is unchecked against measurements", "r²SCAN": 205.27, "HSE06": 205.32, "PBEsol": 205.23}], "agreement": {"margin": 0.1, "all methods": {"on_each_member's_sign": {"agree": 14, "disagree": 0}, "on_each_pair's_order": {"agree": 73, "disagree": 0, "too_close_to_tell": 18}}, "HSE06 against r²SCAN": {"on_each_member's_sign": {"agree": 14, "disagree": 0}, "on_each_pair's_order": {"agree": 75, "disagree": 0, "too_close_to_tell": 16}, "mean_difference": 0.0271, "mean_absolute_difference_as_percent_of_the_mean_size": 0.0, "mean_absolute_difference_in_changes_between_members_as_percent_of_their_mean_size": 3.4}, "PBEsol against r²SCAN": {"on_each_member's_sign": {"agree": 14, "disagree": 0}, "on_each_pair's_order": {"agree": 73, "disagree": 0, "too_close_to_tell": 18}, "mean_difference": -0.00357, "mean_absolute_difference_as_percent_of_the_mean_size": 0.0, "mean_absolute_difference_in_changes_between_members_as_percent_of_their_mean_size": 5.1}}}, {"quantity": "O 1s binding energy from the clean face's vacuum level, in eV", "methods_and_checks": ["Plane-wave PAW DFT in VASP 6.6.1, as the difference of total energies with and without a core hole, corrected on a surface for the hole's periodic images. Each functional takes the same structure, which r²SCAN+rVV10 in our DFT code relaxed, mostly from a learned potential's proposal. Each element's binding energies are tied to one measured line, so the functionals' agreement on their size shows little, and it's their changes between members that test them. The runs have a frozen core, and on our test molecules r²SCAN's 2p shifts of Al, Si, P and S were on average 6 to 7% larger than all-electron PySCF's, by up to 0.6 eV, and some metals' were off by as large a share or more. A small shift whose initial- and final-state parts nearly cancel can be off by a larger one. A member with unlike atoms of an element gives the sort that its note names. Unless the quantity names an element, that atom can be of another element from one member to the next, as the one that binds comes first. Outside metals each face has its own zero, its vacuum level, so a change of binding energy between faces includes that of their potentials, and spectra wouldn't show it as it stands. Members can differ in their site and coverage, and their own records have the known errors."], "members": [{"member": "Al(OH)₂", "note": "1s of O in AlCl3H2HfO2, bonded to H, Al and Hf; the mean of 1 at 538.35 and 1 at 539.30 in r²SCAN; its sort is unchecked against measurements", "r²SCAN": 538.82, "HSE06": 538.84, "PBEsol": 538.78}, {"member": "B(OH)₂", "note": "1s of O in BCl3HHfO2, bonded to B and Hf; its sort is unchecked against measurements", "r²SCAN": 537.19, "HSE06": 537.2, "PBEsol": 537.25}, {"member": "Ga(OH)₂", "note": "1s of O in Cl3GaH2HfO2, bonded to H, Ga and Hf; the mean of 1 at 538.18 and 1 at 538.98 in r²SCAN; its sort is unchecked against measurements", "r²SCAN": 538.58, "HSE06": 538.6, "PBEsol": 538.55}, {"member": "Ge(OH)₃", "note": "1s of O in Cl3GeH2HfO3, bonded to H and Ge; its sort is unchecked against measurements", "r²SCAN": 537.86, "HSE06": 537.88, "PBEsol": 537.86}, {"member": "Hf(OH)₃", "note": "1s of O in Cl3H3Hf2O3, bonded to H and 2 Hf; the mean of 1 at 538.06 and 1 at 538.85 in r²SCAN; its sort is unchecked against measurements", "r²SCAN": 538.46, "HSE06": 538.5, "PBEsol": 538.41}, {"member": "In(OH)₂", "note": "1s of O in Cl3H2HfInO2, bonded to H, Hf and In; its sort is unchecked against measurements", "r²SCAN": 537.97, "HSE06": 537.98, "PBEsol": 537.92}, {"member": "La(OH)₂", "note": "1s of O in Cl3H3HfLaO2, bonded to 2 H and La; its own record has a doubt; its sort is unchecked against measurements", "r²SCAN": 540.08, "HSE06": 540.12, "PBEsol": 539.95}, {"member": "Mg(OH)", "note": "1s of O in Cl3HHfMgO, bonded to H, Mg and Hf; its own record has a doubt; its sort is unchecked against measurements", "r²SCAN": 538.53, "HSE06": 538.52, "PBEsol": 538.5}, {"member": "Si(OH)₃", "note": "1s of O in Cl3H2HfO3Si, bonded to H and Si; its sort is unchecked against measurements", "r²SCAN": 537.95, "HSE06": 537.94, "PBEsol": 537.93}, {"member": "Sn(OH)₃", "note": "1s of O in Cl3H3HfO3Sn, bonded to H, Hf and Sn; its sort is unchecked against measurements", "r²SCAN": 538.38, "HSE06": 538.39, "PBEsol": 538.31}, {"member": "Ta(OH)₄", "note": "1s of O in Cl3H4HfO4Ta, bonded to H and Ta; its sort is unchecked against measurements", "r²SCAN": 537.54, "HSE06": 537.54, "PBEsol": 537.51}, {"member": "Y(OH)₂", "note": "1s of O in Cl3H3HfO2Y, bonded to 2 H and Y; its own record has a doubt; its sort is unchecked against measurements", "r²SCAN": 540.53, "HSE06": 540.56, "PBEsol": 540.41}, {"member": "Zn(OH)", "note": "1s of O in Cl3HHfOZn, bonded to H, Zn and Hf; its sort is unchecked against measurements", "r²SCAN": 538.52, "HSE06": 538.51, "PBEsol": 538.52}, {"member": "Zr(OH)₃", "note": "1s of O in Cl3H3HfO3Zr, bonded to H, Hf and Zr; its sort is unchecked against measurements", "r²SCAN": 538.04, "HSE06": 538.08, "PBEsol": 537.99}], "agreement": {"margin": 0.1, "all methods": {"on_each_member's_sign": {"agree": 14, "disagree": 0}, "on_each_pair's_order": {"agree": 79, "disagree": 0, "too_close_to_tell": 12}}, "HSE06 against r²SCAN": {"on_each_member's_sign": {"agree": 14, "disagree": 0}, "on_each_pair's_order": {"agree": 79, "disagree": 0, "too_close_to_tell": 12}, "mean_difference": 0.015, "mean_absolute_difference_as_percent_of_the_mean_size": 0.0, "mean_absolute_difference_in_changes_between_members_as_percent_of_their_mean_size": 2.2}, "PBEsol against r²SCAN": {"on_each_member's_sign": {"agree": 14, "disagree": 0}, "on_each_pair's_order": {"agree": 80, "disagree": 0, "too_close_to_tell": 11}, "mean_difference": -0.04, "mean_absolute_difference_as_percent_of_the_mean_size": 0.0, "mean_absolute_difference_in_changes_between_members_as_percent_of_their_mean_size": 5.4}}}, {"quantity": "shift from the substrate's own line, of a surface atom that the species has changed, in eV", "methods_and_checks": ["Plane-wave PAW DFT in VASP 6.6.1, as the difference of total energies with and without a core hole, corrected on a surface for the hole's periodic images. Each functional takes the same structure, which r²SCAN+rVV10 in our DFT code relaxed, mostly from a learned potential's proposal. Each element's binding energies are tied to one measured line, so the functionals' agreement on their size shows little, and it's their changes between members that test them. The runs have a frozen core, and on our test molecules r²SCAN's 2p shifts of Al, Si, P and S were on average 6 to 7% larger than all-electron PySCF's, by up to 0.6 eV, and some metals' were off by as large a share or more. A small shift whose initial- and final-state parts nearly cancel can be off by a larger one. A member with unlike atoms of an element gives the sort that its note names. Unless the quantity names an element, that atom can be of another element from one member to the next, as the one that binds comes first. Outside metals each face has its own zero, its vacuum level, so a change of binding energy between faces includes that of their potentials, and spectra wouldn't show it as it stands. Members can differ in their site and coverage, and their own records have the known errors."], "members": [{"member": "Al(OH)₂", "note": "1s of surface O bonded to Si, and to Al of the species; its sort is unchecked against measurements", "r²SCAN": -0.81, "HSE06": -0.79, "PBEsol": -0.76}, {"member": "B(OH)₂", "note": "1s of surface O bonded to Si, and to B of the species; its sort is unchecked against measurements", "r²SCAN": 0.47, "HSE06": 0.47, "PBEsol": 0.46}, {"member": "Ga(OH)₂", "note": "1s of surface O bonded to Si, and to Ga of the species; its sort is unchecked against measurements", "r²SCAN": -0.92, "HSE06": -0.91, "PBEsol": -0.88}, {"member": "Ge(OH)₃", "note": "1s of surface O bonded to Si, and to Ge of the species; its sort is unchecked against measurements", "r²SCAN": -0.36, "HSE06": -0.34, "PBEsol": -0.35}, {"member": "Hf(OH)₃", "note": "1s of surface O bonded to Si, and to Hf of the species; the mean of 1 at -0.89 and 1 at -0.58 in r²SCAN; its sort is unchecked against measurements", "r²SCAN": -0.74, "HSE06": -0.71, "PBEsol": -0.68}, {"member": "In(OH)₂", "note": "1s of surface O bonded to Si, and to In of the species; its sort is unchecked against measurements", "r²SCAN": -1.63, "HSE06": -1.63, "PBEsol": -1.55}, {"member": "La(OH)₂", "note": "1s of surface O bonded to Si, and to Hf and La of the species; its own record has a doubt; its sort is unchecked against measurements", "r²SCAN": -0.5, "HSE06": -0.46, "PBEsol": -0.46}, {"member": "Mg(OH)", "note": "1s of surface O bonded to Si, and to Mg of the species; its own record has a doubt; its sort is unchecked against measurements", "r²SCAN": -2.11, "HSE06": -2.13, "PBEsol": -2.03}, {"member": "Si(OH)₃", "note": "1s of surface O bonded to Si, and to Si of the species; its sort is unchecked against measurements", "r²SCAN": -0.13, "HSE06": -0.15, "PBEsol": -0.13}, {"member": "Sn(OH)₃", "note": "1s of surface O bonded to Si, and to Sn of the species; its sort is unchecked against measurements", "r²SCAN": -0.67, "HSE06": -0.65, "PBEsol": -0.66}, {"member": "Ta(OH)₄", "note": "1s of surface O bonded to Si, and to Ta of the species; its sort is unchecked against measurements", "r²SCAN": -0.41, "HSE06": -0.38, "PBEsol": -0.4}, {"member": "Y(OH)₂", "note": "1s of surface O bonded to Si, and to Hf and Y of the species; its own record has a doubt; its sort is unchecked against measurements", "r²SCAN": -0.3, "HSE06": -0.25, "PBEsol": -0.26}, {"member": "Zn(OH)", "note": "1s of surface O bonded to Si, and to Zn of the species; its sort is unchecked against measurements", "r²SCAN": -1.64, "HSE06": -1.66, "PBEsol": -1.53}, {"member": "Zr(OH)₃", "note": "1s of surface O bonded to Si, and to Zr of the species; the mean of 1 at -0.96 and 1 at -0.67 in r²SCAN; its sort is unchecked against measurements", "r²SCAN": -0.81, "HSE06": -0.79, "PBEsol": -0.76}], "agreement": {"margin": 0.1, "all methods": {"on_each_member's_sign": {"agree": 14, "disagree": 0}, "on_each_pair's_order": {"agree": 80, "disagree": 0, "too_close_to_tell": 11}}, "HSE06 against r²SCAN": {"on_each_member's_sign": {"agree": 14, "disagree": 0}, "on_each_pair's_order": {"agree": 82, "disagree": 0, "too_close_to_tell": 9}, "mean_difference": 0.0129, "mean_absolute_difference_as_percent_of_the_mean_size": 2.6, "mean_absolute_difference_in_changes_between_members_as_percent_of_their_mean_size": 3.4}, "PBEsol against r²SCAN": {"on_each_member's_sign": {"agree": 14, "disagree": 0}, "on_each_pair's_order": {"agree": 81, "disagree": 0, "too_close_to_tell": 10}, "mean_difference": 0.0407, "mean_absolute_difference_as_percent_of_the_mean_size": 5.1, "mean_absolute_difference_in_changes_between_members_as_percent_of_their_mean_size": 5.3}}}]}